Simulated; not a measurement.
{"material": "amorphous SiO₂/largely crystalline HfO₂ with an oxide layer of 75% Ge and 25% Ca", "family": "dipole layers between amorphous silica and largely crystalline hafnia", "design": {"dopant": "Ge", "codopant": "Ca", "share": 25}, "added_cations_1e14_per_cm2": {"Ca": 1.81, "Ge": 5.44}, "method": "Learned potentials made this structure. NEP89 quenched the two films, and PET-MAD relaxed them, and then, with every mass set to 25 u, melted the middle of the stack at 5000 K, held it at 3200 K for 4.5 ps, cooled it to 1400 K in 9 ps and then to 100 K, and relaxed it. r²SCAN at 500 eV (PAW, Γ point, dipole correction) then relaxed it for up to 12 steps, towards 0.12 eV/Å. Atoms tagged 0 stayed where the potentials put them, and those tagged 2 moved as one body. The undoped stacks' and crystalline oxides' values were calculated beforehand in the DFT code, with the same PAW files. A threshold shift is the vacuum step of a blank, which is the same stack with a layer of HfO₂, less this stack's.", "check_against_measurements": "This method missed its check: for six elements, differences between mean shifts were 0.32 V off, where 0.25 was allowed and predicting no change gives 0.44. That supports a large change's direction, and not its size. The other quantities are unchecked. No measured shift was compared for Ca. No measured shift was compared for Ge.", "limits": "There is no silicon channel, gate metal or fixed charge, and the layer was put at the interface by hand. The potentials have no explicit long-range electrostatics. PET-MAD's energies favour large dipoles more than r²SCAN's do, so it probably exaggerates differences between layers. The slab's free faces can set its gap. The melt's height is fixed by an assumed volume for each oxide, which the added thickness mostly repeats.", "note": "This is one small glass. Its step scatters from glass to glass by 0.6 to 1.2 V, depending on the layer, so only the mean of many is a prediction. A state's shares are as the DFT code divides it among the atoms, and another division would give other shares.", "zero_of_the_shifts": "The blank only adds HfO₂ to HfO₂, which should shift nothing, yet its vacuum step lies 0.26 ± 0.05 V from that of the stack with no layer, for an unknown cause. So the zero of these shifts is unsure by about that much, and those from the blank were mostly more negative than the measured ones. This layer's mean shift is negative from the blank and positive from the stack with no layer, so the calculation doesn't show which way it moves a threshold.", "threshold_shift_of_all_cells_V": {"mean": -0.26, "standard_error": 0.087, "cells": 128, "mean_from_the_stack_with_no_layer": 0.005}, "r2SCAN": {"vacuum_step_hafnia_less_silica_eV": -3.531, "slab_gap_eV": 0.302, "highest_filled_state_shares": {"O": 0.93, "Si": 0.06, "Hf": 0.0, "Ge": 0.0, "Ca": 0.0}, "lowest_empty_state_shares": {"O": 0.59, "Si": 0.02, "Hf": 0.05, "Ge": 0.32, "Ca": 0.02}, "threshold_shift_V": 1.835, "largest_force_left_eV_per_angstrom": 0.225, "dopants": {"Ca": {"effective_coordination_number": 4.55, "oxygen_bond_angstrom": 2.377, "share_of_its_oxygens_on_Si": 0.4, "share_of_its_oxygens_on_Hf": 0.5}, "Ge": {"effective_coordination_number": 3.9, "oxygen_bond_angstrom": 1.759, "share_of_its_oxygens_on_Si": 0.21, "share_of_its_oxygens_on_Hf": 0.47}}, "Si_O_Si_bridges": 45, "oxygens_on_one_Si": 6, "O_O_bonds": 0}, "structure_from_the_learned_potentials": {"cell_angstrom": [10.5, 10.5, 29.0], "elements": "O O O O O Si Si O O O O O O O Si O O Si O O O Si Si Si Si O O Si O O O Si O Si O O O O O O O Si O O O Si O Si O O Si Si O O Si O Si O O Si Si O O O Si O Si O O Si O Si O O O O Hf Hf O Hf Hf O O O O O O O O Hf O O Hf Hf O Hf O Hf Hf O O O Hf O Hf Hf O Hf O Hf O O O O Hf O Hf Hf O Hf O Hf O Hf O O O O O O O O O O O O O O O Hf Hf Hf O O Ge O O Ge O Ca Ge O O O Ca O O Ge Ge Ge O O O O O O", "tags": "0001000011000001111000010111010011111001001001101011111011010011100111102112122122111112222121222111112112221121221212221112111222121122212121121111111111111111111111", "positions_angstrom": [[8.595, 2.858, 5.244], [7.49, 2.323, 7.554], [4.572, 2.184, 7.838], [5.286, 6.288, 11.123], [8.938, 7.068, 8.495], [7.246, 3.088, 6.145], [4.482, 1.883, 6.249], [7.182, 4.684, 6.427], [7.57, 2.949, 11.718], [5.496, 8.217, 7.726], [0.291, 10.341, 7.908], [3.583, 8.041, 5.792], [9.866, 8.601, 6.202], [5.073, 6.066, 6.356], [10.054, 2.414, 5.846], [8.055, 5.731, 10.739], [3.044, 6.865, 12.106], [4.664, 1.318, 9.223], [3.204, 1.186, 9.928], [5.875, 2.416, 5.565], [7.478, 7.368, 6.394], [3.532, 6.531, 6.396], [8.811, 2.454, 8.476], [4.376, 7.586, 11.447], [6.568, 6.095, 6.93], [8.752, 3.704, 9.47], [5.302, 10.366, 9.076], [4.136, 2.81, 12.959], [2.935, 6.519, 7.916], [3.61, 4.697, 9.67], [10.207, 0.818, 5.508], [3.209, 9.513, 6.38], [4.469, 4.078, 12.074], [0.422, 9.479, 11.322], [0.578, 6.069, 12.676], [1.007, 3.497, 13.939], [8.99, 1.151, 9.392], [2.65, 5.409, 5.582], [6.499, 6.269, 8.552], [5.561, 1.903, 10.444], [4.184, 0.282, 6.004], [2.167, 3.931, 6.123], [1.384, 5.75, 10.09], [8.343, 9.506, 8.021], [10.048, 2.59, 7.456], [7.67, 6.832, 9.553], [5.491, 1.84, 13.063], [9.527, 10.202, 8.918], [6.15, 4.188, 9.988], [0.786, 3.398, 5.42], [4.84, 4.817, 10.661], [2.68, 0.699, 11.371], [9.661, 9.435, 10.339], [3.981, 8.298, 10.088], [1.556, 6.638, 11.462], [2.064, 4.099, 7.758], [4.556, 8.956, 8.711], [3.121, 9.993, 12.311], [1.741, 9.798, 5.784], [7.654, 4.15, 10.546], [8.673, 8.107, 7.226], [3.147, 9.31, 7.982], [1.154, 8.111, 11.004], [5.404, 8.558, 12.272], [6.857, 9.011, 11.702], [3.262, 2.797, 5.718], [2.335, 5.307, 8.828], [7.21, 8.202, 10.35], [7.053, 0.155, 11.735], [6.501, 1.69, 11.714], [7.904, 8.537, 12.874], [0.245, 10.005, 6.318], [4.022, 2.733, 23.69], [5.266, 2.771, 20.11], [5.457, 4.573, 18.148], [1.581, 2.732, 23.75], [8.926, 0.924, 19.6], [2.73, 4.481, 23.324], [9.23, 7.981, 21.736], [9.238, 0.176, 16.448], [0.142, 6.231, 22.226], [9.271, 9.736, 23.686], [5.182, 6.266, 20.131], [2.837, 6.018, 19.179], [3.419, 10.18, 15.931], [7.174, 8.299, 19.605], [2.363, 8.348, 18.114], [9.27, 2.736, 23.688], [6.829, 2.734, 23.743], [2.729, 0.981, 23.323], [6.51, 0.984, 21.925], [8.037, 2.909, 19.26], [7.976, 4.483, 23.317], [4.119, 4.46, 19.655], [1.581, 9.73, 23.749], [0.144, 2.733, 22.22], [9.233, 0.99, 21.732], [1.168, 2.482, 18.351], [4.119, 1.214, 19.45], [10.013, 1.438, 17.839], [5.023, 1.543, 17.692], [4.681, 9.758, 19.721], [2.73, 7.98, 23.326], [8.669, 9.721, 18.126], [1.082, 6.324, 18.19], [5.392, 6.234, 22.216], [6.506, 4.484, 21.926], [7.977, 7.982, 23.318], [0.754, 10.098, 16.219], [6.679, 2.79, 17.75], [3.982, 0.984, 21.738], [8.098, 6.033, 19.834], [6.83, 6.234, 23.741], [4.023, 9.736, 23.695], [9.181, 8.032, 19.505], [3.981, 7.987, 21.739], [3.881, 7.855, 19.482], [7.979, 0.984, 23.315], [1.258, 0.982, 21.934], [0.145, 9.731, 22.219], [0.128, 6.293, 20.004], [9.281, 4.45, 19.537], [2.803, 2.937, 19.45], [5.392, 2.733, 22.217], [6.908, 6.322, 15.089], [3.807, 3.204, 14.526], [10.457, 2.671, 20.086], [1.256, 4.484, 21.938], [1.583, 6.231, 23.756], [4.026, 6.234, 23.692], [10.134, 9.753, 20.139], [6.831, 9.734, 23.744], [5.168, 7.791, 18.028], [7.658, 7.522, 17.361], [9.227, 4.489, 21.733], [3.979, 4.487, 21.736], [9.271, 6.233, 23.697], [8.017, 4.869, 17.522], [1.258, 7.978, 21.937], [6.563, 9.521, 18.211], [5.392, 9.734, 22.22], [6.612, 6.298, 18.556], [2.306, 0.626, 18.478], [6.508, 7.984, 21.927], [2.248, 3.7, 15.194], [0.346, 4.425, 18.12], [10.233, 7.582, 17.828], [9.046, 9.492, 13.736], [8.922, 0.554, 14.44], [5.457, 0.83, 15.434], [7.414, 7.893, 15.691], [6.464, 9.341, 15.944], [0.11, 9.414, 12.952], [9.035, 8.564, 15.273], [1.99, 10.399, 14.159], [1.65, 5.414, 15.464], [6.982, 0.585, 19.405], [7.787, 4.895, 15.733], [0.372, 5.144, 14.136], [2.23, 9.884, 17.175], [6.806, 3.473, 15.747], [9.288, 5.112, 14.811], [1.087, 0.427, 11.089], [7.499, 1.19, 16.795], [2.042, 2.733, 16.572], [2.845, 1.99, 12.427]]}, "structure_after_r2SCAN": {"cell_angstrom": [10.5, 10.5, 29.0], "elements": "O O O O O Si Si O O O O O O O Si O O Si O O O Si Si Si Si O O Si O O O Si O Si O O O O O O O Si O O O Si O Si O O Si Si O O Si O Si O O Si Si O O O Si O Si O O Si O Si O O O O Hf Hf O Hf Hf O O O O O O O O Hf O O Hf Hf O Hf O Hf Hf O O O Hf O Hf Hf O Hf O Hf O O O O Hf O Hf Hf O Hf O Hf O Hf O O O O O O O O O O O O O O O Hf Hf Hf O O Ge O O Ge O Ca Ge O O O Ca O O Ge Ge Ge O O O O O O", "tags": "0001000011000001111000010111010011111001001001101011111011010011100111102112122122111112222121222111112112221121221212221112111222121122212121121111111111111111111111", "positions_angstrom": [[8.595, 2.858, 5.244], [7.49, 2.323, 7.554], [4.572, 2.184, 7.838], [5.29, 6.188, 11.323], [8.938, 7.068, 8.495], [7.246, 3.088, 6.145], [4.482, 1.883, 6.249], [7.182, 4.684, 6.427], [7.706, 2.994, 11.725], [5.568, 8.371, 7.609], [0.291, 10.341, 7.908], [3.583, 8.041, 5.792], [9.866, 8.601, 6.202], [5.073, 6.066, 6.356], [10.054, 2.414, 5.846], [8.099, 5.761, 10.736], [3.079, 7.105, 12.189], [4.76, 1.367, 9.239], [3.412, 1.577, 10.134], [5.875, 2.416, 5.565], [7.478, 7.368, 6.394], [3.532, 6.531, 6.396], [8.811, 2.454, 8.476], [4.496, 7.587, 11.412], [6.568, 6.095, 6.93], [8.793, 3.726, 9.443], [5.145, 10.33, 9.257], [4.275, 2.749, 12.928], [2.935, 6.519, 7.916], [3.688, 4.778, 9.587], [10.207, 0.818, 5.508], [3.209, 9.513, 6.38], [4.404, 3.893, 11.864], [0.639, 9.52, 11.134], [0.668, 6.386, 12.66], [1.366, 3.77, 13.615], [8.985, 1.151, 9.4], [2.65, 5.409, 5.582], [6.499, 6.269, 8.552], [5.955, 1.867, 10.236], [4.184, 0.282, 6.004], [2.167, 3.931, 6.123], [1.455, 5.709, 10.159], [8.343, 9.506, 8.021], [10.048, 2.59, 7.456], [7.679, 6.826, 9.526], [5.652, 1.82, 12.944], [9.527, 10.202, 8.918], [6.22, 4.212, 9.987], [0.786, 3.398, 5.42], [4.881, 4.801, 10.613], [2.789, 0.789, 11.39], [9.749, 9.471, 10.347], [4.144, 8.062, 9.965], [1.662, 6.774, 11.375], [2.064, 4.099, 7.758], [4.592, 8.928, 8.637], [3.292, 9.91, 11.975], [1.741, 9.798, 5.784], [7.724, 4.182, 10.538], [8.673, 8.107, 7.226], [3.147, 9.31, 7.982], [1.351, 8.173, 10.662], [5.515, 8.557, 12.268], [6.968, 9.009, 11.673], [3.262, 2.797, 5.718], [2.335, 5.307, 8.828], [7.244, 8.202, 10.319], [7.213, 0.138, 11.76], [6.7, 1.688, 11.618], [8.04, 8.479, 12.811], [0.245, 10.005, 6.318], [4.467, 2.617, 23.371], [5.71, 2.637, 19.757], [5.888, 4.436, 17.878], [2.025, 2.616, 23.432], [9.396, 0.816, 19.29], [3.174, 4.366, 23.006], [9.675, 7.865, 21.417], [9.713, 0.042, 16.161], [0.586, 6.115, 21.907], [9.715, 9.621, 23.368], [5.598, 6.148, 19.827], [3.276, 5.882, 18.786], [3.905, 9.899, 15.649], [7.619, 8.275, 19.353], [2.793, 8.233, 17.824], [9.715, 2.62, 23.37], [7.273, 2.618, 23.425], [3.174, 0.865, 23.005], [6.954, 0.868, 21.606], [8.516, 2.805, 19.051], [8.42, 4.367, 22.999], [4.526, 4.354, 19.334], [2.025, 9.614, 23.43], [0.588, 2.617, 21.901], [9.677, 0.874, 21.414], [1.589, 2.396, 18.063], [4.511, 1.067, 19.158], [10.501, 1.288, 17.556], [5.453, 1.264, 17.414], [5.12, 9.629, 19.462], [3.174, 7.864, 23.007], [9.101, 9.631, 17.842], [1.526, 6.203, 17.763], [5.836, 6.118, 21.897], [6.95, 4.368, 21.608], [8.421, 7.867, 22.999], [1.195, 9.884, 15.905], [7.074, 2.548, 17.654], [4.427, 0.868, 21.42], [8.511, 5.954, 19.56], [7.274, 6.118, 23.423], [4.467, 9.62, 23.377], [9.614, 7.917, 19.168], [4.426, 7.872, 21.42], [4.301, 7.734, 19.159], [8.424, 0.868, 22.997], [1.702, 0.867, 21.616], [0.59, 9.615, 21.901], [0.56, 6.181, 19.678], [9.721, 4.388, 19.233], [3.243, 2.807, 19.147], [5.836, 2.617, 21.898], [7.155, 6.193, 15.017], [4.124, 3.44, 14.416], [10.908, 2.558, 19.792], [1.7, 4.368, 21.62], [2.027, 6.115, 23.438], [4.47, 6.118, 23.374], [10.591, 9.634, 19.831], [7.275, 9.618, 23.425], [5.611, 7.674, 17.739], [8.13, 7.424, 17.151], [9.672, 4.374, 21.415], [4.423, 4.372, 21.417], [9.715, 6.117, 23.379], [8.42, 4.738, 17.291], [1.702, 7.862, 21.618], [6.984, 9.432, 17.931], [5.836, 9.618, 21.902], [7.034, 6.168, 18.268], [2.745, 0.517, 18.145], [6.952, 7.869, 21.608], [2.502, 3.782, 14.963], [0.756, 4.308, 17.846], [10.683, 7.476, 17.502], [9.35, 9.356, 13.503], [9.196, 0.408, 14.215], [5.997, 0.757, 15.147], [7.839, 7.752, 15.467], [6.935, 9.23, 15.725], [0.423, 9.258, 12.764], [9.46, 8.369, 15.004], [2.617, 9.211, 13.873], [1.825, 5.49, 15.436], [7.417, 0.584, 19.053], [8.032, 4.712, 15.538], [0.576, 5.288, 14.0], [2.671, 9.763, 16.859], [7.069, 3.291, 15.585], [9.497, 4.962, 14.584], [1.226, 0.506, 10.978], [8.006, 1.126, 16.562], [2.291, 2.694, 16.246], [2.979, 1.812, 12.692]]}, "run_times": ["melt and quench of 2 cells with the learned potential PET-MAD, 64 runs (166 atoms): 2,285 to 4,811 s each on 4 vCPUs (AMD EPYC, Intel Xeon).", "r²SCAN relaxation, 128 runs (166 atoms): 95 to 694 s each on 16 vCPUs (AMD EPYC, Intel Xeon).", "HSE06 single point, 4 runs (166 atoms): 393 to 558 s each on 16 vCPUs (AMD EPYC)."]}